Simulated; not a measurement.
{"formula": "Ca3Cu2", "space_group": "Cmc2_1", "property": "relaxed structure and formation energy", "method": {"name": "r²SCAN+rVV10", "program": "dft", "known_error": "On layered crystals in our tests, it missed measured formation enthalpies by 0.08 eV per atom and volumes by 1.9% on average. Its competing phases and elements may have used one too. Put on one zero, their energies agreed within 0.13 meV per atom in nine of ten, but about one magnetic run in fifty ended in another state."}, "notes": ["A learned potential took the relaxation's first steps, and DFT finished it. No distortion of lower symmetry was looked for, except any that an order of spins or orbitals brings, so the crystal may be unstable against one.", "The hull is built from a list of measured and predicted phases of these elements, in the same method. Most of those were relaxed by a learned potential and then loosely by DFT, which in a few left the potential's cell as it was.", "In our tests the cohesive energies of 22 transition metals missed by 0.4 eV per atom on average, and a compound carries its elements' errors in proportion.", "The states at the Fermi level are averaged over about 0.1 eV.", "A label such as Ca1 counts that element's sites, in the structure's order.", "The formation energy is relative to fcc Ca and fcc Cu."], "caution": "Some of these results are doubtful; see the notes after them.", "values": {"formation_energy_eV_per_atom": -0.071, "energy_above_hull_meV_per_atom": 0, "cohesive_energy_eV_per_atom": 3.05, "band_gap_eV": 0.0, "states_at_fermi_level_per_eV_per_atom": 0.64, "unenhanced_sommerfeld_coefficient_mJ_per_K2_per_mol_of_atoms": 1.51, "density_g_per_cm3": 3.01, "volume_Å3_per_atom": 27.32, "magnetic_order": "none", "dimensions_of_bonding": 2, "is_polar": true, "nearest_neighbours_Å": {"Cu–Cu": 2.45, "Ca–Cu": 2.94}, "neighbours": {"Ca1": "3 Cu (1 at 2.94 and 2 at 3.00 Å) and 6 Ca (2 at 3.76, 2 at 3.79 and 2 at 3.87 Å)", "Ca2": "7 Cu at 3.02 to 3.34 Å and 6 Ca (2 at 3.74 and 4 at 3.78 Å)", "Ca3": "4 Cu (1 at 3.01, 2 at 3.02 and 1 at 3.31 Å) and 6 Ca (2 at 3.74, 2 at 3.76 and 2 at 3.79 Å)", "Cu1": "2 Cu at 2.45 Å (116° apart) and 7 Ca at 2.94 to 3.34 Å", "Cu2": "2 Cu at 2.45 Å (116° apart) and 7 Ca at 3.00 to 3.31 Å"}, "lowest_mixture_of_other_formulas": [{"formula": "CaCu", "space_group": "P2_1/m", "share_of_atoms": 0.8, "formation_energy_eV_per_atom": -0.084, "structure_is_from": "the Materials Project"}, {"formula": "Ca", "share_of_atoms": 0.2}], "energy_above_that_mixture_meV_per_atom": -4}, "structure": {"cell": {"a": 4.149, "b": 22.192, "c": 5.934}, "sites": [["Ca", "4a", 0, 0.056, -0.0023], ["Ca", "4a", 0, 0.2258, 0.2389], ["Ca", "4a", 0, 0.3958, 0], ["Cu", "4a", 0, 0.1733, 0.766], ["Cu", "4a", 0, 0.3466, 0.4726]], "relaxed_in": "r²SCAN+rVV10", "before_relaxation": {"source": "a guess, made by putting other elements into another crystal's structure, and relaxing or resizing it with learned potentials", "space_group": "Cmc2_1", "cell": {"a": 4.164, "b": 22.197, "c": 6.001}, "sites": [["Ca", "4a", 0, 0.0562, 0], ["Ca", "4a", 0, 0.2262, 0.2313], ["Ca", "4a", 0, 0.3957, 0.0033], ["Cu", "4a", 0, 0.1726, 0.7608], ["Cu", "4a", 0, 0.3469, 0.4705]]}}, "notes_on_the_results": {"notes": ["The strongest bonds, judged by their lengths, form layers, and the shortest contact between those is Ca–Ca at 3.87 Å.", "Learned potentials relaxed some other structures of this formula and put them higher, and DFT didn't calculate them, so one may still be lower. The nearest is in space group P4/mbm, and is estimated to lie about 40 meV per atom higher.", "The relaxed crystal is itself among the listed phases, one built by analogy with a form of SrCa₂Cu₂.", "No lower state came from starting with parallel or opposed spins.", "The Ca–Ca contact of 3.87 Å isn't counted as a bond, but is at most 5% longer than the bonds in Ca metal, so the crystal's bonding may well be three-dimensional after all."]}, "run_times": {"relaxation_and_ground_state": ["The learned potential PET-MAD, first guess at the structure, which DFT may not use (10 atoms): 18 s on 4 vCPUs (AMD EPYC).", "r²SCAN+rVV10 single point, 2 runs (10 atoms): 23 s (120 k-points, light settings) and 47 s (40 k-points, spin-polarised) on 4 vCPUs (AMD EPYC).", "r²SCAN+rVV10 single point, 9 runs (10 atoms): from 13 s (336 k-points) to 31 s (120 k-points, spin-polarised, light settings) on 16 vCPUs (AMD EPYC), summing to 3.3 min.", "r²SCAN+rVV10 relaxation, 2 runs (10 atoms): 17 s (162 k-points, 5 steps) and 25 s (336 k-points, 4 steps) on 16 vCPUs (AMD EPYC).", "r²SCAN+rVV10 single point with band energies (10 atoms, 160 k-points, bands at 186 k-points): 33 s on 16 vCPUs (AMD EPYC).", "Together these used 79 vCPU-minutes."]}}